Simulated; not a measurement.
{"formula": "CuP4Se4I", "space_group": "Cmce", "property": "relaxed structure and formation energy", "method": {"name": "r²SCAN+rVV10", "program": "dft", "known_error": "On layered crystals in our tests, it missed measured formation enthalpies by 0.08 eV per atom and volumes by 1.9% on average. Its competing phases and elements may have used any of our builds. Put on one zero, their energies agreed within 0.13 meV per atom in nine of ten, but about one magnetic run in fifty ended in another state."}, "notes": ["The values with spin–orbit coupling rest on a further run, with no atom moved. All the others leave it out.", "The hull is built from a list of measured and predicted phases of these elements, in the same method. Most of those were relaxed by a learned potential and then loosely by DFT, which in a few left the potential's cell as it was.", "In our tests the cohesive energies of 22 transition metals missed by 0.4 eV per atom on average, and a compound carries its elements' errors in proportion.", "A label such as P1 counts that element's sites, in the structure's order.", "Our list of phases has no other structure of this formula, so none was compared.", "r²SCAN binds monovalent Cu in halides too weakly against divalent Cu and the metal, by 0.3 to 0.5 eV for each Cu atom in our tests against measurement. So it makes the real CuCl, CuBr and CuI unstable, and halides with less Cu too stable.", "r²SCAN+rVV10 puts Cu's and Ag's filled d levels too high, so such a compound's gap is typically 0.6 to 1.1 eV too narrow, and can close."], "values": {"formation_energy_eV_per_atom": -0.159, "energy_above_hull_meV_per_atom": 0, "cohesive_energy_eV_per_atom": 3.22, "band_gap_eV": 1.81, "gap_is_direct": false, "least_direct_gap_eV": 1.85, "density_g_per_cm3": 3.84, "volume_Å3_per_atom": 27.27, "magnetic_order": "none", "formation_energy_with_spin_orbit_eV_per_atom": -0.156, "band_gap_with_spin_orbit_eV": 1.73, "least_direct_gap_with_spin_orbit_eV": 1.78, "dimensions_of_bonding": 2, "is_polar": false, "nearest_neighbours_Å": {"P–P": 2.21, "Cu–P": 2.23, "P–Se": 2.26, "Cu–I": 2.62}, "neighbours": {"Cu": "2 P at 2.23 Å (112° apart), 2 I at 2.62 Å and 1 Cu at 2.87 Å [CuP₂I₂ tetrahedron, angles 103 to 114°]", "P1": "1 P at 2.21 Å and 2 Se at 2.28 and 2.29 Å", "P2": "1 P at 2.21 Å, 1 Cu at 2.23 Å and 2 Se at 2.26 and 2.27 Å", "Se1, Se2 and Se3": "2 P at 2.26 to 2.29 Å (89 to 103° apart)", "I": "2 Cu at 2.62 Å (66° apart)"}, "lowest_mixture_of_other_formulas": [{"formula": "Cu3P8Se6I3", "space_group": "Pnma", "share_of_atoms": 0.667, "formation_energy_eV_per_atom": -0.152, "structure_is_from": "the Materials Project"}, {"formula": "P2Se3", "space_group": "P2_1/c", "share_of_atoms": 0.333, "formation_energy_eV_per_atom": -0.069, "structure_is_by_analogy": true}], "energy_above_that_mixture_meV_per_atom": -35}, "structure": {"cell": {"a": 14.77, "b": 11.986, "c": 12.325}, "sites": [["Cu", "8d", 0.0972, 0, 0], ["P", "16g", 0.1085, 0.1476, 0.2586], ["P", "16g", 0.1819, 0.0363, 0.1454], ["Se", "8e", 0.25, 0.4059, 0.25], ["Se", "8f", 0, 0.0226, 0.3102], ["Se", "16g", 0.2028, 0.1492, 0.4061], ["I", "8f", 0, 0.1817, 0.9781]], "relaxed_in": "r²SCAN+rVV10", "before_relaxation": {"source": "a calculated one from the Materials Project", "space_group": "Cmce", "cell": {"a": 14.93, "b": 12.807, "c": 12.609}, "sites": [["Cu", "8d", 0.0991, 0, 0], ["P", "16g", 0.109, 0.1449, 0.2549], ["P", "16g", 0.1827, 0.0388, 0.1454], ["Se", "8e", 0.25, 0.4166, 0.25], ["Se", "8f", 0, 0.0297, 0.3089], ["Se", "16g", 0.2029, 0.1491, 0.4001], ["I", "8f", 0, 0.1702, 0.9759]]}}, "notes_on_the_results": {"notes": ["DFT reaches this structure both by itself and after a learned potential has taken the relaxation's first steps. No distortion of lower symmetry was looked for, except any that an order of spins or orbitals brings, so the crystal may be unstable against one.", "The strongest bonds, judged by their lengths, form layers, and the shortest contact between those is Se–Se at 3.63 Å.", "The formation energy is relative to fcc Cu, black P (measured enthalpies usually start from red P or else from white P, which lies higher), trigonal Se and solid I₂.", "The relaxed crystal is itself among the listed phases, one from the Materials Project, and the Materials Project or the COD lists a sample in its space group.", "No moments survive from a start with parallel spins.", "The band gap is indirect, from the zone-boundary point k = (1, 0, 0) to a point near k = (0.67, 0, 0.5). At their nearest, the two edges' k-points lie 0.29 Å⁻¹ apart. The least direct gap lies at the zone-boundary point k = (1, 0, 0). Here k is in the reciprocal axes of the conventional cell."]}, "run_times": {"relaxation_and_ground_state": ["The learned potential PET-MAD, first guess at the structure, which DFT may not use (40 atoms): 12 s on 4 vCPUs (Intel Xeon).", "r²SCAN+rVV10 single point, 2 runs (40 atoms, 8 k-points, spin-polarised): 20 to 26 s each on 16 vCPUs (AMD EPYC).", "r²SCAN+rVV10 single point (40 atoms, 8 k-points): 21 s on 4 vCPUs (AMD EPYC 9R45).", "r²SCAN+rVV10 relaxation, 3 runs (40 atoms, 8 k-points): from 23 s (2 steps) to 4.1 min (10 steps) on 4 vCPUs, summing to 5.9 min.", "r²SCAN+rVV10 relaxation, 2 runs (40 atoms): 19 s (8 k-points, 6 steps) and 26 s (45 k-points, 2 steps) on 16 vCPUs (AMD EPYC).", "r²SCAN+rVV10 single point with band energies (40 atoms, 8 k-points, bands at 37 k-points): 48 s on 16 vCPUs (Intel Xeon).", "r²SCAN+rVV10 single point with band energies (40 atoms, 8 k-points, bands at 20 k-points): 3 s on one H100 GPU.", "r²SCAN+rVV10+SOC single point with band energies (40 atoms, 8 k-points, bands at 10 k-points): 5 s on one H100 GPU.", "Together these used 63 vCPU-minutes and 8 s of an H100."]}}